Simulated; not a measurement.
{"formula": "La5Co2Cu5", "space_group": "C2/m", "property": "relaxed structure and formation energy", "method": {"name": "r²SCAN", "program": "dft", "known_error": "On magnetic metals in our tests, it missed measured formation enthalpies by 0.08 eV per atom and volumes by 2% on average. Its competing phases and elements may have used any of our builds. Put on one zero, their energies agreed within 0.13 meV per atom in nine of ten, but about one magnetic run in fifty ended in another state."}, "notes": ["A learned potential took the relaxation's first steps, and DFT finished it. No distortion of lower symmetry was looked for, except any that an order of spins or orbitals brings, so the crystal may be unstable against one.", "The hull is built from a list of measured and predicted phases of these elements, in the same method. Most of those were relaxed by a learned potential and then loosely by DFT, which in a few left the potential's cell as it was.", "In our tests the cohesive energies of 22 transition metals missed by 0.4 eV per atom on average, and a compound carries its elements' errors in proportion.", "The states at the Fermi level are averaged over about 0.1 eV.", "A label such as La1 counts that element's sites, in the structure's order.", "The formation energy is relative to double hcp La, ferromagnetic fcc Co (lower in r²SCAN than its usual form) and fcc Cu.", "Our list of phases has no other structure of this formula, so none was compared.", "r²SCAN puts the magnetic metals Cr, Fe and Co too low in energy beside many of their compounds, so one that has been made can seem unstable, most of all where that element is among its competing phases. In our tests, the formation energies of CoSb, Co₂P, Zr₂Co, HfCo₂, FeGe, FeSi and Cr₃Si lay about 0.1 to 0.2 eV per atom above measured ones, but those of Pt's alloys with Cr or Fe (CrPt₃, FePt, FePt₃ and Fe₃Pt) lay about as far below.", "r²SCAN can give a metal moments that are too large, or that the real one lacks, and can choose the wrong order."], "values": {"formation_energy_eV_per_atom": -0.03, "energy_above_hull_meV_per_atom": 118, "cohesive_energy_eV_per_atom": 4.08, "band_gap_eV": 0.0, "states_at_fermi_level_per_eV_per_atom": 0.83, "unenhanced_sommerfeld_coefficient_mJ_per_K2_per_mol_of_atoms": 1.95, "density_g_per_cm3": 6.97, "volume_Å3_per_atom": 22.44, "magnetic_order": "antiferromagnetic", "kind_of_order_is_decided_in_this_method": true, "net_moment_μB_per_formula_unit": 0.0, "dimensions_of_bonding": 3, "is_polar": false, "nearest_neighbours_Å": {"Co–Cu": 2.45, "Cu–Cu": 2.61, "La–Co": 2.8}, "neighbours": {"La1": "4 Co at 3.10 Å, 6 Cu (2 at 3.13 and 4 at 3.23 Å) and 6 La (2 at 3.90 and 4 at 3.99 Å)", "La2": "3 Co (1 at 2.87 and 2 at 3.16 Å), 7 Cu at 3.01 to 3.20 Å and 5 La at 3.50 to 3.90 Å", "La3": "1 Co at 2.80 Å, 7 Cu at 2.98 to 3.51 Å and 6 La at 3.50 to 3.99 Å", "Co": "3 Cu (2 at 2.45 and 1 at 2.46 Å) and 6 La at 2.80 to 3.16 Å", "Cu1": "2 Cu at 2.61 Å (180° apart) and 8 La (4 at 3.20 and 4 at 3.51 Å) [2 more Cu at 3.42 Å]", "Cu2": "2 Co at 2.45 Å, 1 Cu at 2.61 Å and 6 La at 2.98 to 3.13 Å", "Cu3": "1 Co at 2.46 Å and 7 La at 3.06 to 3.24 Å"}, "lowest_mixture_of_other_formulas": [{"formula": "LaCu2", "space_group": "P6/mmm", "share_of_atoms": 0.5, "formation_energy_eV_per_atom": -0.195, "structure_is_from": "the Materials Project"}, {"formula": "LaCo", "space_group": "P6_3/mmc", "share_of_atoms": 0.333, "formation_energy_eV_per_atom": -0.07, "structure_is_from": "our own calculations"}, {"formula": "LaCu", "space_group": "Pnma", "share_of_atoms": 0.167, "formation_energy_eV_per_atom": -0.162, "structure_is_from": "the Materials Project"}], "energy_above_that_mixture_meV_per_atom": 118}, "structure": {"cell": {"a": 14.902, "b": 4.259, "c": 11.083, "beta": 130.05}, "sites": [["La", "2a", 0, 0, 0], ["La", "4i", 0.3078, 0, 0.419], ["La", "4i", 0.3822, 0, 0.177], ["Co", "4i", 0.3955, 0, 0.7377], ["Cu", "2c", 0, 0, 0.5], ["Cu", "4i", 0.0654, 0, 0.3309], ["Cu", "4i", 0.2877, 0, 0.8368]], "relaxed_in": "r²SCAN", "before_relaxation": {"source": "a calculated one from the Alexandria database", "space_group": "C2/m", "cell": {"a": 15.048, "b": 4.209, "c": 11.258, "beta": 131.04}, "sites": [["La", "2a", 0, 0, 0], ["La", "4i", 0.3026, 0, 0.4145], ["La", "4i", 0.3823, 0, 0.1794], ["Co", "4i", 0.3974, 0, 0.7415], ["Cu", "2c", 0, 0, 0.5], ["Cu", "4i", 0.0644, 0, 0.3326], ["Cu", "4i", 0.29, 0, 0.843]]}}, "run_times": {"relaxation_and_ground_state": ["The learned potential PET-OMat, first guess at the structure, which DFT may not use (12 atoms): 7 s on 4 vCPUs (Intel Xeon).", "r²SCAN single point, 2 runs (12 atoms): 29 s (135 k-points, light settings) and 67 s (40 k-points, spin-polarised) on 4 vCPUs (Intel Xeon).", "r²SCAN single point, 17 runs (spin-polarised): from 18 s (12 atoms, 135 k-points, light settings) to 3.0 min (12 atoms, 375 k-points) on 16 vCPUs, summing to 18 min.", "r²SCAN relaxation, 2 runs (12 atoms, 160 k-points, spin-polarised): 81 s (7 steps) and 3.6 min (6 steps) on 16 vCPUs (Intel Xeon).", "r²SCAN single point with band energies (12 atoms, 375 k-points, bands at 270 k-points, spin-polarised): 2.4 min on 16 vCPUs (AMD EPYC).", "Together these used 7.0 vCPU-hours."]}}